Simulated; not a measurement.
{"formula": "La6RuSn2", "space_group": "P-62m", "property": "Bader charges", "method": {"name": "r²SCAN, with Bader's analysis of the density", "program": "our DFT code", "known_error": "In our tests on over 100 crystals, our DFT code's and VASP's mean charges of an element differed by 0.01 e in the median, and by about 0.3 e at most, in perchlorates, where our DFT code's match a calculation with all the electrons."}, "notes": ["Sites are numbered by element in the order of the structure's list, and are given only where an element's atoms differ by 0.05 e or more.", "A Bader charge is not an oxidation state: in a salt it's usually smaller, and in an alloy it also counts how the atoms share the space.", "Our own script averages the atoms' charges, and gives any maximum of the density on a bond between two like atoms of a non-metal or metalloid to those atoms.", "Electrons between the atoms, as in an electride, count as an atom's unless the density has a maximum there.", "The values leave out spin–orbit coupling.", "The remaining notes are on the crystal's structure and ground state.", "r²SCAN can give a metal moments that are too large, or that the real one lacks, and can choose the wrong order."], "values": {"mean_charges_e": {"La": 0.99, "Ru": -2.15, "Sn": -1.9}, "charges_of_unlike_sites_e": {"La1": 1.15, "La2": 0.83}, "mean_basin_volumes_Å3": {"La": 27.6, "Ru": 33.8, "Sn": 41.7}}, "structure": {"cell": {"a": 8.46, "c": 4.559}, "sites": [["La", "3f", 0.4183, 0, 0], ["La", "3g", 0.774, 0, 0.5], ["Ru", "1a", 0, 0, 0], ["Sn", "2d", "1/3", "2/3", 0.5]], "relaxed_in": "r²SCAN", "starting_structure": "a calculated one from the Alexandria database"}, "ground_state": {"method": "r²SCAN", "program": "our DFT code", "energy_above_hull_meV_per_atom": 58, "magnetic_order": "ferromagnetic", "kind_of_order_is_decided_in_this_method": false}, "run_times": {"this_property": ["Our DFT code, r²SCAN single point with Bader charges (9 atoms, 396 k-points, spin-polarised): 17 min on 4 vCPUs (AMD EPYC)."]}}